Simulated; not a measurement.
{"formula": "YB2", "space_group": "P6/mmm", "property": "surface energy and work function", "of": {"face": "(1 0 -1 0)", "termination": "half a plane of Y, with B at 0.95 Å beneath it as cut"}, "method": {"name": "r²SCAN on a slab", "program": "dft", "known_error": "In our r²SCAN tests, work functions were 0.2 eV too low on average and up to 0.7 (37 faces of 16 crystals), and five elements' mean surface energies within 21% of measurement; compounds' are untested."}, "notes": ["The surface stress is rough: in our test on one face of a metal, it went from 0.8 to 1.9 N/m with the mesh and the thickness.", "The cut leaves half of one plane on each side, and a face that ends in a whole plane can have very different values.", "The cut breaks 47.0 Y–B (2.71 Å), 15.7 Y–Y (3.30 Å) and 7.8 B–B (1.90 Å) bonds per nm², for the two new faces together.", "The slab is bare and stoichiometric. A learned potential (PET-OMat) chose its cut and starting positions, from which r²SCAN relaxed it. A reconstruction may have been missed, and no other thickness was tried."], "values": {"surface_energy_J_per_m2": 2.37, "work_function_eV": 2.45, "tensile_surface_stress_averaged_over_directions_N_per_m": 1.6, "outer_atoms_move_out_from_slab_middle_A": {"Y": -0.01}}, "structure": {"cell": {"a": 3.299, "c": 3.866}, "sites": [["Y", "1a", 0, 0, 0], ["B", "2d", "1/3", "2/3", 0.5]], "relaxed_in": "r²SCAN", "starting_structure": "a measured one from the Crystallography Open Database", "slab": {"atoms": 30, "thickness_A": 14.3, "surface_cell": {"a": 3.3, "b": 7.73, "gamma": 90.0}}}, "ground_state": {"method": "r²SCAN", "program": "dft", "energy_above_hull_meV_per_atom": 0, "magnetic_order": "none"}, "notes_on_the_results": {"notes": ["Another cut of this face gives 2.5 J/m², as the mean of its two sides."]}, "run_times": {"this_property": ["The learned potential PET-OMat, first guess at the structure, which DFT may not use (3 atoms): 10 s on 4 vCPUs (AMD EPYC).", "The learned potential PET-OMat, screening and relaxations of candidate slabs, 3 runs (at most 112 atoms): from 20 s (1 face) to 78 s (12 faces) on 16 vCPUs (AMD EPYC), summing to 2.0 min.", "r²SCAN relaxation in a fixed cell, 4 runs (cell with vacuum): from 40 s (24 atoms, 77 k-points, 4 steps) to 87 s (30 atoms, 55 k-points, 5 steps) on 16 vCPUs, summing to 4.6 min.", "r²SCAN single point, 5 runs: from 5 s (6 atoms, 2,890 k-points) to 34 s (30 atoms, 119 k-points, cell with vacuum) on 16 vCPUs (AMD EPYC), summing to 1.9 min.", "r²SCAN single point, 3 runs: from 11 s (3 atoms, 5,474 k-points) to 32 s (3 atoms, 8,381 k-points) on 4 vCPUs (AMD EPYC), summing to 59 s.", "Together these used 2.4 vCPU-hours.", "These runs were for 4 cuts of its faces together."]}}